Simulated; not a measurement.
{"step": "SiH3OC(CH3)(CHC(CH3)(O))* → SiH2OC(CH3)(CHC(CH3)(O))* + H*", "face": "CoSi₂(111)", "about": "Part of a network of reactions for the thermal atomic layer deposition of CoSi2 on itself. The slab was cut from the crystal at rev-vdW-DF2's lattice (a = 5.349 Å), and is 10.7 Å thick, with its lowest 50% of atoms held and Si outermost. In rev-vdW-DF2 it had the lowest surface energy of 18 endings of 9 low-index faces that aren't polar, each in its smallest cell, at chemical potentials midway between those of the film's equilibria with its two neighbouring solids. In rev-vdW-DF2's tests of this slab with Cl, CO and an adatom, a finer k-mesh than the energies' moved an energy of adsorption by up to 0.02 eV (1.6%), a wider cell (where the site was the same) by 0.01 eV (1.2%), and more held layers by 0.09 eV (7.5%), where the percentages are of those energies' mean size.", "method": "Plane-wave PAW DFT in our DFT code. rev-vdW-DF2 made the structures and vibrations, from starts that learned potentials proposed, and r²SCAN+rVV10, optB88-vdW and RPBE are single points on those structures. optB88-vdW is close kin to rev-vdW-DF2, so their agreement shows little, and RPBE has no dispersion, so it binds large fragments too weakly. A star marks what is adsorbed. Each fragment is alone in its cell on a clean face, where a film that grows is crowded and rough. Energies are electronic, with no zero-point energy unless they say so. The slab is Co36Si72, with its lowest 54 atoms held, in a cell of 1.12 nm² by 27.5 Å, with a dipole correction. Its k-mesh is 2×2 shifted for structures and 3×3 shifted for energies, which are extrapolated from a Gaussian smearing of 0.2 eV. Each energy had a search for lower electronic states. rev-vdW-DF2's also tested for a magnet, and the other methods have spin only where it found one. Wavenumbers are with the slab held still, so by the reduced mass the stretch of a bond to one of its atoms is too low, by up to about half where that atom is much the lighter. Reactants and products are each at their lowest found, and apart, from runs that aren't among those timed here. For a metal complex that any cycle doses, a whole silane, H2, O2, O3 and N2O, that is only among the forms in which it lands from the gas. Free molecules and solids were relaxed in rev-vdW-DF2 too, in cells and meshes of their own, and each method has one cutoff for them and the slab. Atoms count as bonded within 1.22 times the sum of their covalent radii plus 0.1 Å, and hollows of different stacking aren't told apart.", "search": "The learned potential PET-MAD began 18 scans and 40 guesses with the bonds half made, and refined the lowest, which it also tried at 24 other places. Another learned potential climbed from 32 copies of the lowest tops. DFT tried 2 of the lowest paths, and a lower one may exist. Moves between sites and conformers are taken to be faster than the step. One calculator jumped between all these structures, which is the likely cause of any warning on its trajectory's energy.", "known_errors": ["Against 15 barriers of small molecules on Ru, Rh, Ir and NiAl, derived from measurements (three are those of functionals that match molecular beams, one of them RPBE), the mean absolute error was 0.41 eV (46% of the mean size) in rev-vdW-DF2, 0.50 (55%) in r²SCAN+rVV10, 0.35 (39%) in optB88-vdW and 0.16 (18%) in RPBE. On average rev-vdW-DF2 put the 7 from the gas 0.56 eV (77%) too low, the 5 splittings on the surface 0.29 eV (31%) too low and the 3 recombinations 0.28 eV (22%) too high. In rev-vdW-DF2, 29 differences between them of over 0.2 eV (0.87 on average) were 58% off, and 86% had the right sign. So rev-vdW-DF2 missed our pass mark (0.2 eV and 25%, with differences under 50% off and 85% right in sign). RPBE met it. Trends between faces are barely tested. No measured case had a halogen, a precursor or a large ligand, or was on Mo or a silicide.", "A random 162 steps were searched again on PET-MAD alone, about three times as hard and from another seed. In rev-vdW-DF2 its top was over 0.1 eV lower (about 14% of a typical barrier) in 24, and that much higher in 11. Only 10 of the lower ones were converged saddles that lead to the products, and those were at most 0.5 eV lower.", "As a test of the program alone, VASP made r²SCAN+rVV10 single points on the same structures for 1099 steps of smaller fragments without spin. Its barriers differed from our DFT code's by a mean 0.004 eV (0.6% of their mean size), and by at most 0.03."], "outcome": "The top is a saddle that was converged on DFT's forces, with a negative curvature along its mode. DFT relaxations from its two sides gave the structures before and after it. Those could stop at 0.05 eV/Å, so either may be a shelf and no true minimum. The saddle's mode hardly changes the reacting Si–H distance, so it's mainly another motion, such as a turn, a slide or an approach to the slab.", "top_above_the_reactants_eV": {"rev-vdW-DF2": 0.26, "r²SCAN+rVV10": 0.17, "optB88-vdW": 0.32, "RPBE": 0.34, "range": "0.17 eV, 62% of their mean size (0.15 eV without RPBE)"}, "top_above_the_free_molecule_eV": {"rev-vdW-DF2": -0.87, "r²SCAN+rVV10": -1.23, "optB88-vdW": -0.93, "RPBE": 0.78, "range": "2.01 eV, 211% of their mean size (0.36 eV without RPBE)", "signs": "differ, but only by RPBE's"}, "reaction_energy_eV": {"rev-vdW-DF2": -1.15, "r²SCAN+rVV10": -1.53, "optB88-vdW": -0.83, "RPBE": -0.95, "range": "0.70 eV, 63% of their mean size (0.70 eV without RPBE)", "signs": "agree"}, "rates": {"about": "By transition-state theory, at kT/h over the highest in free energy of the top and the two sides, with no tunnelling, diffusion or count of equivalent paths. Where two fragments meet, a constant is per site, and is to be multiplied by both coverages. The adsorbate's atoms vibrate harmonically on a rigid slab, with imaginary modes and those under 50 cm⁻¹ raised to that, which understates the entropy of what is loosely bound.", "°C": [200, 300, 400], "forward": {"rev-vdW-DF2_zero_point_change_to_the_top_eV": -0.02, "rev-vdW-DF2_prefactor_over_the_top_at_300_°C_per_s": "7.8e+11", "log10_rate_constant_per_s": {"rev-vdW-DF2": [9.3, 9.8, 10.1], "r²SCAN+rVV10": [10.2, 10.5, 10.7], "optB88-vdW": [8.7, 9.2, 9.6], "RPBE": [8.5, 9.1, 9.5], "range": [1.7, 1.4, 1.2], "range_without_RPBE": [1.5, 1.3, 1.1]}}, "backward": {"rev-vdW-DF2_zero_point_change_to_the_top_eV": 0.05, "rev-vdW-DF2_prefactor_over_the_top_at_300_°C_per_s": "4.9e+13", "log10_rate_constant_per_s": {"rev-vdW-DF2": [-1.9, 0.8, 2.8], "r²SCAN+rVV10": [-5.0, -1.7, 0.6], "optB88-vdW": [0.9, 3.2, 4.8], "RPBE": [-0.5, 2.0, 3.8], "range": [5.9, 4.9, 4.2], "range_without_RPBE": [5.9, 4.9, 4.2]}}, "from_the_gas": {"about": "Of an ideal gas that is trapped at every collision, and then either leaves or takes this step, on 15 sites a nm².", "collisions_per_site_and_s_at_10_Pa": [7100.0, 6400.0, 5900.0], "log10_chance_per_collision": {"rev-vdW-DF2": [0.0, -0.1, -0.6], "r²SCAN+rVV10": [0.0, 0.0, 0.0], "optB88-vdW": [0.0, 0.0, -0.3], "RPBE": [-15.5, -13.9, -12.8], "range": [15.5, 13.9, 12.8], "range_without_RPBE": [0.0, 0.1, 0.6]}}}, "in_rev-vdW-DF2": {"apart": {"SiH3OC(CH3)(CHC(CH3)(O))*": "O to 1 Si; C to 1 Si", "SiH2OC(CH3)(CHC(CH3)(O))*": "O to 1 Si; C to 1 Co; C to 1 Si; Si to 1 Co and 2 Si; H to 1 Si", "H*": "H to 1 Co and 1 Si"}, "along_the_path": {"before": {"eV_against_the_top_on_the_structures_mesh": -0.28, "parting_Si15–H17_Å": 1.5, "bonded": "O to 1 Si; C to 1 Si"}, "top": {"eV_against_the_top_on_the_structures_mesh": 0.0, "parting_Si15–H17_Å": 1.53, "bonded": "O to 1 Co and 1 Si; C to 1 Si"}, "after": {"eV_against_the_top_on_the_structures_mesh": -0.63, "parting_Si15–H17_Å": 2.1, "bonded": "O to 1 Co and 1 Si; C to 1 Si; Si to 1 Co and 1 Si; H to 1 Co and 1 Si"}}, "at_the_top": {"bonds_to_the_slab_Å": {"O6–Si(s)": [1.75], "O6–Co(s)": [2.15], "C9–Si(s)": [2.02]}, "own_bonds_Å": {"C1–C5": 1.5, "C5–O6": 1.38, "C5–C7": 1.34, "C7–C9": 1.5, "C9–C10": 1.53, "C9–O14": 1.45, "O14–Si15": 1.65, "Si15–H16": 1.49, "Si15–H17": 1.53, "Si15–H18": 1.5}, "bader_charge_e": -1.27, "bader_charges_e": {"C1": 0.03, "C5": 0.46, "O6": -1.32, "C7": -0.04, "C9": -0.04, "C10": 0.03, "O14": -1.33, "Si15": 2.75}, "work_function_eV": {"clean": 5.15, "with_it": 4.36}, "d_band_centre_of_the_bonded_atoms_when_clean_eV": -1.26, "largest_move_of_a_slab_atom_Å": 0.18, "wavenumbers_cm-1": "162i 56 72 92 112 165 175 193 205 224 244 256 274 325 365 430 460 530 574 594 617 676 738 789 814 861 885 920 924 955 1009 1022 1036 1057 1135 1161 1295 1342 1359 1415 1416 1422 1428 1660 1797 2119 2182 2925 2928 2979 2997 3020 3035 3042", "structure_Å": "C1 0.00 0.00 3.15; H2 -0.42 -0.99 3.39; H3 0.91 -0.16 2.55; H4 0.28 0.50 4.09; C5 -0.99 0.81 2.38; O6 -1.43 0.17 1.24; C7 -1.45 2.01 2.77; H8 -1.10 2.34 3.75; C9 -2.46 2.94 2.16; C10 -3.86 2.62 2.67; H11 -4.21 1.66 2.26; H12 -4.57 3.41 2.39; H13 -3.84 2.54 3.77; O14 -2.17 4.29 2.63; Si15 -0.63 4.85 2.78; H16 -0.72 6.33 2.84; H17 0.13 4.40 1.52; H18 0.11 4.31 3.97; Co(s) -2.38 0.81 -0.58; Si(s) -0.41 -0.38 -0.06; Si(s) -2.45 3.02 0.14"}}, "notes": ["SiH3OC(CH3)(CHC(CH3)(O))* is taken as it lands from the gas, with no full bond from its Si to the slab. A form with one may be much lower, and may be the one in which it lands on another face.", "In RPBE the reactant lies above the free molecule at this structure, so that method's rates here mean little."], "run_times": ["a search for a fragment's poses with the learned potential PET-MAD (126 atoms): 1,654 s on 16 vCPUs (AMD EPYC).", "a search for a step's saddles with the learned potential PET-MAD (126 atoms): 3,436 s on 16 vCPUs (AMD EPYC).", "rev-vdW-DF2 search for a saddle and its ends in our DFT code, with the learned potential PET-MAD choosing the steps (126 atoms): 2,243 s on 16 vCPUs (AMD EPYC).", "rev-vdW-DF2 relaxation of a slab in our DFT code (108 atoms): 32 s on 16 vCPUs (AMD EPYC).", "rev-vdW-DF2 single point on a slab in our DFT code, with a search for lower electronic states, 3 runs (108 to 126 atoms): 19 to 454 s each on 16 vCPUs (AMD EPYC).", "r²SCAN+rVV10 single point on a slab in our DFT code, with a search for lower electronic states, 2 runs (108 to 126 atoms): 115 to 242 s each on 16 vCPUs (AMD EPYC).", "optB88-vdW single point on a slab in our DFT code, with a search for lower electronic states, 2 runs (108 to 126 atoms): 45 to 83 s each on 16 vCPUs (AMD EPYC).", "RPBE single point on a slab in our DFT code, with a search for lower electronic states, 2 runs (108 to 126 atoms): 34 to 64 s each on 16 vCPUs (AMD EPYC).", "searches for saddles and their ends with a learned potential, and not DFT (126 atoms): 30 s on one shared H100.", "rev-vdW-DF2 force constants of an adsorbate by finite differences in our DFT code, 3 runs (126 atoms): 682 to 914 s each on 16 vCPUs (AMD EPYC)."]}